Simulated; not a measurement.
{"formula": "SrMg5Au3", "space_group": "Cmcm", "property": "electric field gradients and quadrupole couplings", "method": {"name": "r²SCAN", "program": "dft", "known_error": "These runs use's own PAW data, which differ from the ground state's."}, "notes": ["The gradients are for atoms at rest. Vzz is the tensor's principal value of largest size. A coupling is the size of eQVzz/h, for the isotope's tabulated quadrupole moment Q (Stone, IAEA, INDC(NDS)-0833, 2021). A site's number counts its element's sites in the structure's order.", "Spin–orbit coupling is left out, which can move the gradients at and beside Au. In our tests it moved some heavy elements' by next to nothing, and Bi's in Bi₂Se₃ by over half."], "caution": "Some of these results are doubtful; see the notes after them.", "values": {"sites": {"Sr": {"Vzz_1e21_V_per_m2": 3.06, "asymmetry": 0.1, "isotope": "87Sr", "quadrupole_coupling_size_MHz": 22.6, "highest_NQR_line_MHz": 3.76}, "Mg1": {"Vzz_1e21_V_per_m2": 1.81, "asymmetry": 0.34, "isotope": "25Mg", "quadrupole_coupling_size_MHz": 8.72, "highest_NQR_line_MHz": 2.56}, "Mg2": {"Vzz_1e21_V_per_m2": -1.25, "asymmetry": 0.52, "isotope": "25Mg", "quadrupole_coupling_size_MHz": 5.99, "highest_NQR_line_MHz": 1.72}, "Mg3": {"Vzz_1e21_V_per_m2": -0.9, "asymmetry": 0.67, "isotope": "25Mg", "quadrupole_coupling_size_MHz": 4.32, "highest_NQR_line_MHz": 1.21}, "Au1": {"Vzz_1e21_V_per_m2": 8.77, "asymmetry": 0.62, "Vzz_axis": "along b", "isotope": "197Au", "quadrupole_coupling_size_MHz": 116, "highest_NQR_line_MHz": 61.6}, "Au2": {"Vzz_1e21_V_per_m2": -7.38, "asymmetry": 0.29, "Vzz_axis": "towards a neighbouring Mg", "isotope": "197Au", "quadrupole_coupling_size_MHz": 97.6, "highest_NQR_line_MHz": 49.5}}}, "structure": {"cell": {"a": 4.308, "b": 14.372, "c": 13.331}, "sites": [["Sr", "4c", 0, 0.1625, 0.25], ["Mg", "4a", 0, 0, 0], ["Mg", "8f", 0, 0.1986, 0.5599], ["Mg", "8f", 0, 0.4424, 0.1434], ["Au", "4c", 0, 0.8775, 0.25], ["Au", "8f", 0, 0.3842, 0.5525]], "relaxed_in": "r²SCAN", "starting_structure": "a calculated one from the Alexandria database"}, "ground_state": {"method": "r²SCAN", "program": "dft", "energy_above_hull_meV_per_atom": 55, "magnetic_order": "none"}, "notes_on_the_results": {"notes": ["At Au2, a coarser mesh of k-points changes the gradient by 13%.", "By Löwdin's projections in the DFT code, Au1's d orbitals hold 9.83 electrons, and dxy + dx²−y² − (dxz + dyz)/2 − dz² is −0.01, with z along the axis of Vzz; Au2's d orbitals hold 9.81 electrons, and dxy + dx²−y² − (dxz + dyz)/2 − dz² is 0.00, with z along the axis of Vzz. These counts move charge from anions to cations, so they compare only between sites with like neighbours, and to about 0.03 electron. A positive imbalance makes Vzz more positive, but uneven p orbitals, which aren't counted, often outweigh it.", "The gradient at Au1 and Au2 is less sure than the known error says. Those of linear gold(I) were 11 to 38% too small, and those of square-planar gold(III) up to 1.9 mm/s off, most of all where the measured one is near zero.", "At Sr, Mg1, Mg2 and Mg3, a coarser mesh of k-points may change the gradient by up to a quarter, or by 0.04 × 10²¹ V/m² where it is small."]}, "run_times": {"this_property": ["r²SCAN single point with electric field gradients (18 atoms, 450 k-points): 2.1 min on 4 vCPUs (Intel Xeon).", "r²SCAN single point with electric field gradients on a coarser k-mesh as a check (18 atoms, 240 k-points): 2.1 min on 4 vCPUs (Intel Xeon).", "r²SCAN single point (18 atoms, 240 k-points): 25 s on 16 vCPUs (Intel Xeon).", "Together these used 23 vCPU-minutes."]}}